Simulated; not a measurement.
{"material": "amorphous Sr₀.₉Lu₀.₁O₁.₀₅ on 4H-SiC", "family": "amorphous insulators on GaN and silicon carbide", "design": {"channel": "4H-SiC", "host": "Sr", "guest": "Lu", "share": 0.1, "nitrogen": 0}, "what": "one cell of amorphous Sr₀.₉Lu₀.₁O₁.₀₅", "formula": "Lu4Sr40O46", "method": "Quenched from the melt with the learned potential PET-MAD, which also gave the vibrations, and relaxed with its cell in r²SCAN (our DFT code). The gap with vibrations is from one snapshot, so its difference from the gap at rest is noisy. A gap is at Γ. It passes over one filled level for every 20 anions, and up to as many empty ones that are spread over fewer than ten atoms. Our DFT code is version 0.2.0, and VASP is version 6.6.1, in our patched build r10. PET-MAD gives forces in two ways, as the gradient of its energy and by a quicker direct prediction, which needn't agree with it. This cell was quenched with the gradient, and the glasses in the method's own check against measurements with the direct forces. The optical permittivity is from r²SCAN in VASP.", "check_against_measurements": {"summary": "Barriers for holes were compared with 18 photoemission values from three groups, mostly of simple oxides on GaN. A change of insulator within one group's values was 0.63 eV off, against 1.03 eV for predicting no change, but among the metal oxides alone it was hardly better than predicting no change. Barriers for electrons failed the same check (1.6 eV off, no better than no change), and oxynitrides, the interface's own dipole and the other properties are unchecked.", "properties": {"barrier for holes": {"bar": "missed, with an error in a change of 0.63 eV, where 0.5 was allowed and predicting no change gives 1.03", "least_change_taken_as_resolved": "0.65 eV"}}, "failed": {"barrier for electrons": "an error in a change of 1.63 eV, against a bar of 0.50 and 1.60 for predicting no change"}}, "known_limit": "Against 12 measured cases on GaN and SiC, ten of this method's conduction edges were within about 0.8 eV, as often high as low. MgO's was about 3 eV too low, and that of an oxide of Al and Ti 1.5 eV too high. So a change in the barrier for electrons between insulators was no better than predicting none.", "caveats": ["By our own rule, a cell is partly crystallised if its cations' strongest Bragg peak is over half a perfect crystal's. Glassy ones have 0.15 to 0.4 of it, and some lie between.", "The hybrid's gaps of these glasses can miss those of real films by about 2 eV either way. Silica's is 9.9 eV against a measured 8.9 (Afanas'ev and Stesmans, 2000), and MgO's barriers on GaN are 2.3 eV for holes and 0.1 for electrons, against a measured 1.2 and 2.8 (Supardan and colleagues, 2019)."], "quench_ps": 13.8, "partly_crystallised": false, "density_g_cm3": 4.61, "optical_permittivity_zz": 3.288, "gap_ev": {"r2scan": 2.522, "hse06": 3.478, "dielectric_dependent_pbe0": 4.651, "dielectric_dependent_pbe0_with_vibrations": 4.453}, "cations": {"Lu": {"anions_around": 5.0, "median_bond_angstrom": 2.192}, "Sr": {"anions_around": 5.025, "median_bond_angstrom": 2.505}}, "largest_force_left_ev_angstrom": 0.055, "structure_from_learned_potential": {"lattice_angstrom": [[12.166, 0.0, 0.0], [0.0, 12.166, 0.0], [0.0, 0.0, 12.166]], "sites_fractional": [["Sr", 0.3209, 0.0932, 0.9629], ["Lu", 0.814, 0.4656, 0.5814], ["Sr", 0.7082, 0.6324, 0.392], ["O", 0.4408, 0.1645, 0.1024], ["Sr", 0.5558, 0.5756, 0.1644], ["Sr", 0.8979, 0.7725, 0.9875], ["O", 0.1541, 0.6685, 0.2858], ["O", 0.3688, 0.2022, 0.3245], ["Sr", 0.3224, 0.5392, 0.3261], ["Sr", 0.3026, 0.5005, 0.9504], ["Sr", 0.819, 0.5191, 0.1009], ["Sr", 0.5034, 0.2577, 0.7291], ["O", 0.1442, 0.4344, 0.0536], ["O", 0.151, 0.195, 0.9923], ["Sr", 0.2888, 0.0281, 0.2777], ["Sr", 0.1565, 0.7729, 0.0976], ["O", 0.4837, 0.9885, 0.3009], ["Sr", 0.6995, 0.0354, 0.7977], ["O", 0.3346, 0.4504, 0.4988], ["O", 0.6766, 0.3829, 0.1252], ["O", 0.9537, 0.4137, 0.2045], ["Sr", 0.4093, 0.8425, 0.0221], ["Sr", 0.4666, 0.0901, 0.484], ["Sr", 0.9714, 0.933, 0.7763], ["O", 0.9195, 0.332, 0.9417], ["Sr", 0.8842, 0.0436, 0.276], ["Sr", 0.5257, 0.3144, 0.0155], ["O", 0.3753, 0.8932, 0.5178], ["O", 0.1664, 0.7305, 0.627], ["Sr", 0.9704, 0.6966, 0.5991], ["O", 0.8021, 0.5637, 0.9107], ["Sr", 0.7258, 0.6754, 0.7692], ["Sr", 0.7411, 0.2005, 0.5566], ["O", 0.8939, 0.1874, 0.4157], ["Sr", 0.7626, 0.8725, 0.565], ["O", 0.9462, 0.1644, 0.1437], ["O", 0.8399, 0.0452, 0.6532], ["Sr", 0.2148, 0.7849, 0.8157], ["O", 0.1717, 0.4725, 0.7918], ["O", 0.5195, 0.5839, 0.3584], ["O", 0.3787, 0.3058, 0.8811], ["O", 0.3991, 0.46, 0.1287], ["Sr", 0.9466, 0.7472, 0.2859], ["Sr", 0.7468, 0.3856, 0.8322], ["O", 0.5129, 0.7678, 0.1639], ["O", 0.3381, 0.2029, 0.6256], ["O", 0.6409, 0.4016, 0.6461], ["Sr", 0.2123, 0.2799, 0.7893], ["Sr", 0.2908, 0.3022, 0.1607], ["Sr", 0.5353, 0.414, 0.4724], ["O", 0.9599, 0.8562, 0.4684], ["Sr", 0.1881, 0.5323, 0.6084], ["Sr", 0.6714, 0.8696, 0.2087], ["O", 0.7763, 0.6402, 0.5822], ["O", 0.9041, 0.7519, 0.7752], ["O", 0.3488, 0.9396, 0.8252], ["O", 0.1809, 0.0362, 0.4495], ["O", 0.9903, 0.5035, 0.5451], ["O", 0.5767, 0.082, 0.6445], ["Lu", 0.5366, 0.1387, 0.2469], ["Sr", 0.4797, 0.8007, 0.3712], ["O", 0.6018, 0.2241, 0.3951], ["O", 0.7685, 0.6816, 0.207], ["Sr", 0.999, 0.0587, 0.5259], ["Sr", 0.2549, 0.276, 0.4577], ["Lu", 0.027, 0.2963, 0.0682], ["Sr", 0.0091, 0.5206, 0.8959], ["O", 0.7724, 0.432, 0.4217], ["Sr", 0.2576, 0.0301, 0.6424], ["O", 0.1724, 0.3983, 0.3037], ["O", 0.0031, 0.631, 0.0826], ["O", 0.2546, 0.9507, 0.0988], ["Sr", 0.4827, 0.9003, 0.6869], ["O", 0.8733, 0.0381, 0.9127], ["O", 0.7011, 0.0863, 0.1952], ["Sr", 0.0487, 0.0188, 0.038], ["O", 0.6688, 0.8299, 0.4017], ["O", 0.0922, 0.0979, 0.7112], ["Sr", 0.7785, 0.1711, 0.0316], ["O", 0.2939, 0.6972, 0.9704], ["Lu", 0.0907, 0.5186, 0.1915], ["O", 0.071, 0.8507, 0.9297], ["Sr", 0.9413, 0.1932, 0.7882], ["O", 0.9536, 0.8886, 0.1631], ["O", 0.6493, 0.2209, 0.8801], ["Sr", 0.9846, 0.3687, 0.3966], ["O", 0.6536, 0.8499, 0.7456], ["Sr", 0.1851, 0.8285, 0.4619], ["Sr", 0.7587, 0.2943, 0.2825], ["O", 0.8581, 0.3255, 0.6775]]}, "structure_after_r2scan": {"lattice_angstrom": [[12.358, 0.111, 0.146], [0.111, 11.955, -0.375], [0.146, -0.375, 12.06]], "sites_fractional": [["Sr", 0.3232, 0.0802, 0.9571], ["Lu", 0.8064, 0.4749, 0.5893], ["Sr", 0.7059, 0.6376, 0.3985], ["O", 0.4482, 0.1538, 0.0927], ["Sr", 0.5603, 0.5614, 0.1669], ["Sr", 0.8978, 0.7812, 0.9894], ["O", 0.169, 0.6756, 0.2864], ["O", 0.3648, 0.1949, 0.3134], ["Sr", 0.3275, 0.5299, 0.327], ["Sr", 0.31, 0.4908, 0.9483], ["Sr", 0.8289, 0.523, 0.098], ["Sr", 0.5154, 0.2385, 0.7311], ["O", 0.151, 0.4363, 0.054], ["O", 0.1556, 0.1929, 0.9923], ["Sr", 0.294, 0.0131, 0.2721], ["Sr", 0.1683, 0.7682, 0.0863], ["O", 0.4892, 0.9803, 0.2917], ["Sr", 0.7148, 0.0125, 0.8129], ["O", 0.3319, 0.453, 0.5034], ["O", 0.6848, 0.3856, 0.1152], ["O", 0.9573, 0.4267, 0.2083], ["Sr", 0.44, 0.8266, 0.0039], ["Sr", 0.4914, 0.0674, 0.4858], ["Sr", 0.9861, 0.943, 0.7675], ["O", 0.9206, 0.344, 0.9519], ["Sr", 0.8755, 0.0497, 0.2676], ["Sr", 0.5298, 0.303, 0.014], ["O", 0.3731, 0.8794, 0.5191], ["O", 0.1394, 0.7344, 0.6305], ["Sr", 0.9469, 0.7104, 0.6059], ["O", 0.8221, 0.5892, 0.9031], ["Sr", 0.7063, 0.6972, 0.7889], ["Sr", 0.7469, 0.2089, 0.5671], ["O", 0.8867, 0.1922, 0.417], ["Sr", 0.7628, 0.8976, 0.5624], ["O", 0.9472, 0.173, 0.1474], ["O", 0.8508, 0.0625, 0.6543], ["Sr", 0.2235, 0.78, 0.8068], ["O", 0.1744, 0.4627, 0.7875], ["O", 0.521, 0.5797, 0.3632], ["O", 0.3876, 0.2945, 0.8792], ["O", 0.4037, 0.4489, 0.1283], ["Sr", 0.946, 0.7519, 0.276], ["Sr", 0.7465, 0.3959, 0.8398], ["O", 0.5167, 0.7537, 0.1594], ["O", 0.361, 0.1866, 0.6128], ["O", 0.6383, 0.3958, 0.6601], ["Sr", 0.2199, 0.2676, 0.7886], ["Sr", 0.289, 0.2924, 0.1537], ["Sr", 0.5335, 0.418, 0.4893], ["O", 0.9513, 0.8549, 0.4678], ["Sr", 0.1719, 0.5309, 0.6071], ["Sr", 0.6619, 0.87, 0.2139], ["O", 0.7561, 0.6472, 0.5963], ["O", 0.8343, 0.8303, 0.7515], ["O", 0.3295, 0.9466, 0.7979], ["O", 0.1758, 0.019, 0.4353], ["O", 0.9768, 0.5148, 0.5444], ["O", 0.6006, 0.0403, 0.6448], ["Lu", 0.5289, 0.1371, 0.2444], ["Sr", 0.4738, 0.7896, 0.3668], ["O", 0.5949, 0.2251, 0.4013], ["O", 0.7707, 0.6855, 0.2142], ["Sr", 0.0003, 0.0648, 0.5169], ["Sr", 0.2653, 0.271, 0.4608], ["Lu", 0.0293, 0.3003, 0.0716], ["Sr", 0.0206, 0.5176, 0.9034], ["O", 0.7614, 0.4355, 0.4299], ["Sr", 0.2582, 0.0226, 0.6249], ["O", 0.172, 0.3971, 0.3049], ["O", 0.0073, 0.6369, 0.0914], ["O", 0.254, 0.9476, 0.0855], ["Sr", 0.4834, 0.8852, 0.6942], ["O", 0.8915, 0.0488, 0.9132], ["O", 0.6992, 0.0943, 0.1912], ["Sr", 0.0533, 0.0188, 0.0361], ["O", 0.6546, 0.8373, 0.4107], ["O", 0.0969, 0.1168, 0.6958], ["Sr", 0.7849, 0.1838, 0.0322], ["O", 0.3061, 0.6904, 0.9549], ["Lu", 0.0969, 0.5247, 0.1978], ["O", 0.0664, 0.8336, 0.9144], ["Sr", 0.9402, 0.2023, 0.7853], ["O", 0.9537, 0.8941, 0.157], ["O", 0.6648, 0.2163, 0.873], ["Sr", 0.9817, 0.3688, 0.3919], ["O", 0.584, 0.8465, 0.8552], ["Sr", 0.1729, 0.8149, 0.4553], ["Sr", 0.7465, 0.296, 0.2871], ["O", 0.8597, 0.3407, 0.6846]]}, "run_times": ["r²SCAN and HSE06 on the channel's crystal in our DFT code (8 atoms): 8 s on 16 vCPUs (Intel Xeon).", "melt and quench of the insulator on the channel with PET-MAD, 10 runs (270 atoms): 503 to 1,944 s each on 16 vCPUs (AMD EPYC, Intel Xeon).", "r²SCAN relaxation of the stack in our DFT code, 10 runs (366 atoms): 303 to 903 s each on 16 vCPUs (Intel Xeon).", "melt, quench and vibrations of the glass with PET-MAD, on its energy's gradient, 6 runs (90 atoms): 2,316 to 3,714 s each on 4 vCPUs (AMD EPYC).", "r²SCAN relaxation of the glass in our DFT code, 6 runs (90 atoms): 124 to 585 s each on 16 vCPUs (AMD EPYC, Intel Xeon).", "levels of the glass in our DFT code, once with HSE06 and twice with dielectric-dependent PBE0, 6 runs (90 atoms): 241 to 512 s each on 16 vCPUs (AMD EPYC, Intel Xeon)."]}